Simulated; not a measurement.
{"material": "amorphous SiO₂/largely crystalline HfO₂ with an oxide layer of 75% B and 25% Ti", "family": "dipole layers between amorphous silica and largely crystalline hafnia", "design": {"dopant": "B", "codopant": "Ti", "share": 25}, "added_cations_1e14_per_cm2": {"B": 5.44, "Ti": 1.81}, "method": "Learned potentials made this structure. NEP89 quenched the two films, and PET-MAD relaxed them, and then, with every mass set to 25 u, melted the middle of the stack at 5000 K, held it at 3200 K for 4.5 ps, cooled it to 1400 K in 9 ps and then to 100 K, and relaxed it. r²SCAN at 500 eV (PAW, Γ point, dipole correction) then relaxed it for up to 12 steps, towards 0.12 eV/Å. Atoms tagged 0 stayed where the potentials put them, and those tagged 2 moved as one body. The undoped stacks' and crystalline oxides' values were calculated beforehand in the DFT code, with the same PAW files. A threshold shift is the vacuum step of a blank, which is the same stack with a layer of HfO₂, less this stack's.", "check_against_measurements": "This method missed its check: for six elements, differences between mean shifts were 0.32 V off, where 0.25 was allowed and predicting no change gives 0.44. That supports a large change's direction, and not its size. The other quantities are unchecked. No measured shift was compared for B. Measured with Ti alone, in other stacks: about +0.25 V for 1 nm of its oxide (Maeng et al., Applied Physics Letters 96, 082905, 2010).", "limits": "There is no silicon channel, gate metal or fixed charge, and the layer was put at the interface by hand. The potentials have no explicit long-range electrostatics. PET-MAD's energies favour large dipoles more than r²SCAN's do, so it probably exaggerates differences between layers. The slab's free faces can set its gap. The melt's height is fixed by an assumed volume for each oxide, which the added thickness mostly repeats.", "note": "This is one small glass. Its step scatters from glass to glass by 0.6 to 1.2 V, depending on the layer, so only the mean of many is a prediction. A state's shares are as the DFT code divides it among the atoms, and another division would give other shares.", "zero_of_the_shifts": "The blank only adds HfO₂ to HfO₂, which should shift nothing, yet its vacuum step lies 0.26 ± 0.05 V from that of the stack with no layer, for an unknown cause. So the zero of these shifts is unsure by about that much, and those from the blank were mostly more negative than the measured ones. This layer's mean shift is negative from the blank and positive from the stack with no layer, so the calculation doesn't show which way it moves a threshold.", "threshold_shift_of_all_cells_V": {"mean": -0.088, "standard_error": 0.072, "cells": 128, "mean_from_the_stack_with_no_layer": 0.177}, "r2SCAN": {"vacuum_step_hafnia_less_silica_eV": -0.504, "slab_gap_eV": 2.972, "highest_filled_state_shares": {"Si": 0.0, "O": 0.95, "Hf": 0.05, "B": 0.0, "Ti": 0.0}, "lowest_empty_state_shares": {"Si": 0.0, "O": 0.2, "Hf": 0.04, "B": 0.02, "Ti": 0.74}, "threshold_shift_V": -0.763, "largest_force_left_eV_per_angstrom": 0.102, "dopants": {"B": {"effective_coordination_number": 2.92, "oxygen_bond_angstrom": 1.37, "share_of_its_oxygens_on_Si": 0.19, "share_of_its_oxygens_on_Hf": 0.69}, "Ti": {"effective_coordination_number": 4.1, "oxygen_bond_angstrom": 1.841, "share_of_its_oxygens_on_Si": 0.33, "share_of_its_oxygens_on_Hf": 0.56}}, "Si_O_Si_bridges": 42, "oxygens_on_one_Si": 12, "O_O_bonds": 0}, "structure_from_the_learned_potentials": {"cell_angstrom": [10.5, 10.5, 29.0], "elements": "Si O Si O O O O O O Si O O Si O O O Si O O O Si O O O Si O O O O O Si O Si Si Si Si Si Si O O O O O Si Si O O O Si O O Si O Si Si O O Si O Si O O O O Si O O O O O Si O O O O Hf O O O O Hf O O Hf O Hf Hf O O O O O Hf O Hf O Hf O Hf Hf Hf O Hf O Hf O Hf O Hf O O Hf O O Hf O Hf O O O O O O Hf Hf Hf Hf O O O O Hf O O O O O O O O O Hf O O O O O O B O O B B Ti B O O O Ti O O O B O B", "tags": "110101100111101110000000111110101111000111001001001010011001101110010001122221121222121211112112111212122211222112112211121112211222222211112212111111111111111111111", "positions_angstrom": [[9.272, 1.93, 15.516], [9.957, 2.431, 11.819], [9.562, 9.841, 6.667], [5.882, 2.446, 15.955], [8.583, 8.67, 6.059], [10.204, 5.895, 17.168], [1.553, 4.545, 15.251], [3.155, 3.699, 8.222], [9.185, 4.072, 5.962], [3.605, 6.986, 11.025], [3.251, 0.39, 9.905], [9.879, 10.373, 10.963], [7.677, 7.894, 9.937], [2.905, 9.26, 7.955], [3.736, 8.29, 10.11], [6.24, 3.05, 10.401], [2.765, 9.406, 9.509], [1.441, 1.63, 7.658], [7.373, 2.01, 6.142], [2.531, 6.176, 7.672], [7.741, 3.559, 6.593], [5.068, 5.57, 7.952], [2.299, 7.861, 5.731], [6.284, 1.317, 8.413], [1.046, 2.644, 11.58], [1.329, 3.073, 10.023], [9.305, 7.949, 10.097], [2.635, 10.274, 15.269], [7.93, 0.779, 12.329], [8.574, 0.166, 7.684], [7.403, 9.714, 12.365], [7.752, 3.458, 8.249], [3.278, 0.998, 11.406], [7.129, 2.401, 9.277], [5.378, 3.182, 11.748], [9.073, 1.218, 11.257], [7.122, 0.737, 7.157], [2.515, 6.272, 6.054], [0.587, 4.054, 7.677], [1.727, 1.199, 11.83], [5.878, 2.389, 13.028], [3.514, 5.661, 10.085], [2.121, 0.061, 5.754], [1.067, 1.28, 6.089], [6.206, 6.218, 12.06], [4.037, 5.784, 5.577], [10.129, 0.573, 5.754], [1.266, 8.995, 9.926], [3.575, 5.255, 8.506], [0.416, 9.106, 7.179], [5.512, 4.752, 12.053], [7.108, 8.424, 6.758], [6.926, 6.549, 13.453], [5.492, 5.781, 6.391], [1.964, 9.177, 6.628], [7.114, 9.153, 10.871], [3.837, 10.378, 12.385], [1.657, 3.068, 8.394], [7.347, 8.009, 8.317], [1.489, 3.128, 14.471], [7.1, 6.561, 10.702], [6.373, 9.893, 6.598], [0.336, 9.723, 15.072], [0.382, 8.341, 12.262], [10.428, 8.883, 10.788], [0.985, 2.749, 5.38], [1.237, 5.369, 5.506], [8.409, 1.691, 9.908], [6.233, 7.219, 6.125], [6.572, 4.59, 6.065], [0.334, 4.105, 6.077], [4.893, 7.168, 11.965], [2.365, 1.094, 17.287], [2.373, 8.14, 21.8], [0.61, 3.207, 23.615], [4.122, 7.027, 22.087], [5.868, 5.62, 21.601], [8.548, 0.491, 15.123], [5.846, 6.733, 17.913], [7.626, 0.4, 23.552], [6.966, 3.97, 16.415], [4.118, 3.211, 23.613], [0.617, 0.398, 23.558], [4.116, 1.776, 22.088], [8.138, 2.945, 14.901], [0.622, 7.024, 22.093], [9.321, 2.066, 19.088], [7.614, 3.21, 23.611], [0.16, 2.244, 14.776], [6.428, 9.168, 19.512], [8.132, 5.8, 16.062], [1.674, 4.335, 18.124], [9.365, 4.36, 23.188], [5.625, 5.15, 15.683], [5.918, 5.395, 19.438], [2.361, 0.363, 21.603], [5.755, 0.546, 19.527], [9.88, 7.219, 15.207], [6.317, 6.902, 15.33], [2.364, 4.359, 23.188], [4.241, 7.931, 18.226], [5.866, 2.891, 21.793], [9.482, 5.928, 19.394], [4.115, 5.651, 23.554], [0.612, 1.773, 22.086], [4.129, 8.459, 23.615], [4.293, 9.456, 14.063], [5.493, 8.86, 16.888], [5.867, 4.361, 23.182], [7.622, 8.46, 23.613], [5.873, 8.143, 21.792], [2.596, 5.476, 19.554], [0.656, 1.677, 19.859], [9.365, 5.62, 21.607], [2.29, 0.534, 19.277], [2.13, 8.596, 13.829], [9.375, 9.612, 23.184], [9.376, 8.141, 21.8], [4.193, 4.39, 19.536], [5.173, 0.182, 15.483], [7.648, 6.561, 19.936], [0.627, 8.456, 23.62], [9.485, 4.004, 19.247], [7.64, 8.932, 18.049], [6.654, 1.444, 14.502], [7.618, 1.776, 22.082], [5.875, 9.609, 23.183], [7.488, 1.615, 19.9], [4.049, 1.54, 19.954], [5.87, 0.367, 21.601], [7.613, 5.652, 23.56], [7.622, 7.026, 22.087], [4.119, 0.4, 23.557], [2.363, 2.888, 21.803], [9.371, 0.366, 21.597], [2.359, 5.615, 21.605], [0.761, 6.531, 19.98], [4.09, 6.941, 19.956], [2.695, 6.692, 17.666], [9.46, 8.059, 18.562], [0.616, 5.648, 23.565], [2.374, 9.609, 23.189], [3.888, 9.759, 18.904], [9.364, 2.894, 21.795], [2.644, 2.13, 15.083], [6.856, 4.071, 18.37], [2.327, 7.039, 12.024], [3.944, 2.486, 11.396], [1.581, 9.534, 14.727], [8.524, 8.853, 13.157], [6.207, 9.906, 13.426], [1.594, 7.955, 12.689], [2.533, 1.091, 15.974], [9.153, 8.924, 14.841], [5.681, 10.184, 16.64], [6.513, 0.331, 17.515], [1.556, 3.514, 12.877], [0.926, 9.513, 18.987], [1.497, 5.444, 16.828], [9.295, 2.23, 17.096], [9.175, 10.306, 18.461], [4.619, 7.683, 14.7], [9.385, 6.31, 16.098], [7.773, 8.495, 15.991], [10.13, 9.3, 18.724]]}, "structure_after_r2SCAN": {"cell_angstrom": [10.5, 10.5, 29.0], "elements": "Si O Si O O O O O O Si O O Si O O O Si O O O Si O O O Si O O O O O Si O Si Si Si Si Si Si O O O O O Si Si O O O Si O O Si O Si Si O O Si O Si O O O O Si O O O O O Si O O O O Hf O O O O Hf O O Hf O Hf Hf O O O O O Hf O Hf O Hf O Hf Hf Hf O Hf O Hf O Hf O Hf O O Hf O O Hf O Hf O O O O O O Hf Hf Hf Hf O O O O Hf O O O O O O O O O Hf O O O O O O B O O B B Ti B O O O Ti O O O B O B", "tags": "110101100111101110000000111110101111000111001001001010011001101110010001122221121222121211112112111212122211222112112211121112211222222211112212111111111111111111111", "positions_angstrom": [[9.374, 1.793, 15.435], [9.989, 2.372, 11.818], [9.562, 9.841, 6.667], [6.048, 2.296, 15.992], [8.583, 8.67, 6.059], [10.347, 5.754, 17.018], [1.739, 4.454, 15.171], [3.155, 3.699, 8.222], [9.185, 4.072, 5.962], [3.661, 6.952, 11.006], [3.339, 0.349, 9.909], [9.893, 10.336, 10.953], [7.719, 7.853, 9.92], [2.905, 9.26, 7.955], [3.767, 8.238, 10.066], [6.28, 3.001, 10.433], [2.807, 9.382, 9.512], [1.441, 1.63, 7.658], [7.373, 2.01, 6.142], [2.531, 6.176, 7.672], [7.741, 3.559, 6.593], [5.068, 5.57, 7.952], [2.299, 7.861, 5.731], [6.284, 1.317, 8.413], [1.074, 2.583, 11.558], [1.334, 3.049, 10.011], [9.35, 7.923, 10.074], [2.714, 10.153, 15.271], [7.923, 0.733, 12.285], [8.574, 0.166, 7.684], [7.44, 9.651, 12.324], [7.752, 3.458, 8.249], [3.322, 0.939, 11.416], [7.15, 2.386, 9.28], [5.413, 3.145, 11.777], [9.087, 1.181, 11.239], [7.122, 0.737, 7.157], [2.515, 6.272, 6.054], [0.587, 4.054, 7.677], [1.755, 1.135, 11.775], [5.922, 2.378, 13.071], [3.529, 5.619, 10.085], [2.121, 0.061, 5.754], [1.067, 1.28, 6.089], [6.271, 6.168, 12.026], [4.037, 5.784, 5.577], [10.129, 0.573, 5.754], [1.306, 8.997, 9.938], [3.575, 5.255, 8.506], [0.416, 9.106, 7.179], [5.531, 4.724, 12.039], [7.108, 8.424, 6.758], [7.012, 6.478, 13.406], [5.492, 5.781, 6.391], [1.964, 9.177, 6.628], [7.136, 9.107, 10.828], [3.839, 10.301, 12.399], [1.657, 3.068, 8.394], [7.347, 8.009, 8.317], [1.61, 3.029, 14.421], [7.17, 6.499, 10.662], [6.373, 9.893, 6.598], [0.402, 9.638, 15.093], [0.439, 8.304, 12.256], [10.465, 8.854, 10.788], [0.985, 2.749, 5.38], [1.237, 5.369, 5.506], [8.444, 1.675, 9.884], [6.233, 7.219, 6.125], [6.572, 4.59, 6.065], [0.334, 4.105, 6.077], [4.983, 7.148, 11.888], [2.411, 1.04, 17.22], [2.517, 7.882, 21.707], [0.754, 2.949, 23.522], [4.266, 6.769, 21.994], [6.011, 5.362, 21.508], [8.642, 0.375, 15.0], [6.141, 6.652, 17.807], [7.77, 0.142, 23.459], [7.114, 3.865, 16.33], [4.262, 2.953, 23.521], [0.76, 0.14, 23.465], [4.259, 1.518, 21.996], [8.249, 2.828, 14.828], [0.766, 6.766, 22.001], [9.423, 1.841, 19.008], [7.757, 2.952, 23.518], [0.272, 2.167, 14.741], [6.288, 8.861, 19.334], [8.256, 5.687, 15.947], [1.81, 4.2, 18.009], [9.508, 4.102, 23.096], [5.718, 5.016, 15.642], [6.08, 5.242, 19.347], [2.504, 0.105, 21.511], [5.851, 0.333, 19.428], [9.975, 7.122, 15.081], [6.356, 6.786, 15.29], [2.508, 4.101, 23.096], [4.457, 7.813, 18.217], [6.009, 2.633, 21.701], [9.636, 5.694, 19.303], [4.258, 5.393, 23.462], [0.756, 1.515, 21.994], [4.272, 8.201, 23.522], [4.349, 9.316, 14.03], [5.507, 8.653, 16.667], [6.011, 4.103, 23.09], [7.765, 8.202, 23.52], [6.016, 7.885, 21.699], [2.774, 5.274, 19.446], [0.757, 1.471, 19.784], [9.509, 5.362, 21.515], [2.36, 0.351, 19.158], [2.17, 8.482, 13.849], [9.519, 9.354, 23.092], [9.519, 7.883, 21.707], [4.375, 4.204, 19.358], [5.233, 0.083, 15.426], [7.806, 6.379, 19.864], [0.77, 8.198, 23.528], [9.653, 3.778, 19.12], [7.679, 8.589, 17.988], [6.726, 1.336, 14.466], [7.761, 1.518, 21.99], [6.018, 9.351, 23.091], [7.586, 1.396, 19.807], [4.175, 1.319, 19.864], [6.013, 0.109, 21.508], [7.757, 5.394, 23.468], [7.765, 6.768, 21.995], [4.262, 0.142, 23.464], [2.507, 2.63, 21.71], [9.514, 0.108, 21.504], [2.502, 5.357, 21.512], [0.908, 6.295, 19.877], [4.281, 6.712, 19.877], [2.915, 6.532, 17.6], [9.554, 7.822, 18.466], [0.76, 5.39, 23.473], [2.517, 9.351, 23.096], [3.931, 9.632, 18.674], [9.508, 2.636, 21.702], [2.754, 2.0, 14.991], [7.082, 3.976, 18.288], [2.391, 7.003, 12.008], [3.99, 2.423, 11.433], [1.646, 9.428, 14.748], [8.581, 8.792, 13.073], [6.245, 9.812, 13.381], [1.645, 7.897, 12.685], [2.616, 0.987, 15.915], [9.236, 8.819, 14.761], [5.753, 9.991, 16.529], [6.611, 0.049, 17.434], [1.626, 3.44, 12.832], [0.984, 9.347, 18.843], [1.666, 5.348, 16.743], [9.386, 2.011, 17.023], [9.182, 10.052, 18.426], [4.68, 7.504, 14.527], [9.512, 6.191, 15.97], [7.874, 8.373, 15.925], [10.183, 9.089, 18.622]]}, "run_times": ["melt and quench of 2 cells with the learned potential PET-MAD, 64 runs (165 atoms): 2,406 to 5,073 s each on 4 vCPUs (AMD EPYC, Intel Xeon).", "r²SCAN relaxation, 128 runs (165 atoms): 118 to 1,093 s each on 16 vCPUs (AMD EPYC, Intel Xeon).", "HSE06 single point, 4 runs (165 atoms): 463 to 652 s each on 16 vCPUs (AMD EPYC, Intel Xeon)."]}